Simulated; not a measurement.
{"material": "amorphous Sc₀.₆Zr₀.₄O₁.₄₆N₀.₁₆ on GaN", "family": "amorphous insulators on GaN and silicon carbide", "design": {"channel": "GaN", "host": "Sc", "guest": "Zr", "share": 0.4, "nitrogen": 0.1}, "what": "one cell of amorphous Sc₀.₆Zr₀.₄O₁.₄₆N₀.₁₆", "formula": "Sc24Zr16N6O59", "method": "Quenched from the melt with the learned potential PET-MAD, which also gave the vibrations, and relaxed with its cell in r²SCAN (our DFT code). The gap with vibrations is from one snapshot, so its difference from the gap at rest is noisy. A gap is at Γ. It passes over one filled level for every 20 anions, and up to as many empty ones that are spread over fewer than ten atoms. The optical permittivity is from r²SCAN in VASP.", "check_against_measurements": {"summary": "Barriers for holes were compared with 18 photoemission values from three groups, mostly of simple oxides on GaN. A change of insulator within one group's values was 0.63 eV off, against 1.03 eV for predicting no change, but among the metal oxides alone it was hardly better than predicting no change. Barriers for electrons failed the same check (1.6 eV off, no better than no change), and oxynitrides, the interface's own dipole and the other properties are unchecked.", "properties": {"barrier for holes": {"bar": "missed, with an error in a change of 0.63 eV, where 0.5 was allowed and predicting no change gives 1.03", "least_change_taken_as_resolved": "0.65 eV"}}, "failed": {"barrier for electrons": "an error in a change of 1.63 eV, against a bar of 0.50 and 1.60 for predicting no change"}}, "known_limit": "Against 12 measured cases on GaN and SiC, ten of this method's conduction edges were within about 0.8 eV, as often high as low. MgO's was about 3 eV too low, and that of an oxide of Al and Ti 1.5 eV too high. So a change in the barrier for electrons between insulators was no better than predicting none.", "caveats": ["By our own rule, a cell is partly crystallised if its cations' strongest Bragg peak is over half a perfect crystal's. Glassy ones have 0.15 to 0.4 of it, and some lie between.", "The hybrid's gaps of these glasses can miss those of real films by about 2 eV either way. Silica's is 9.9 eV against a measured 8.9 (Afanas'ev and Stesmans, 2000), and MgO's barriers on GaN are 2.3 eV for holes and 0.1 for electrons, against a measured 1.2 and 2.8 (Supardan and colleagues, 2019)."], "quench_ps": 14.4, "partly_crystallised": true, "density_g_cm3": 4.515, "optical_permittivity_zz": 4.771, "gap_ev": {"r2scan": 3.334, "hse06": 4.216, "dielectric_dependent_pbe0": 4.641, "dielectric_dependent_pbe0_with_vibrations": 4.574}, "cations": {"Sc": {"anions_around": 6.125, "median_bond_angstrom": 2.132}, "Zr": {"anions_around": 6.188, "median_bond_angstrom": 2.108}}, "largest_force_left_ev_angstrom": 0.043, "structure_from_learned_potential": {"lattice_angstrom": [[10.935, 0.0, 0.0], [0.0, 10.935, 0.0], [0.0, 0.0, 10.935]], "sites_fractional": [["Sc", 0.239, 0.388, 0.2291], ["O", 0.8288, 0.8705, 0.3381], ["O", 0.248, 0.81, 0.7756], ["Sc", 0.5, 0.3878, 0.6509], ["Zr", 0.6134, 0.249, 0.8761], ["O", 0.0202, 0.7413, 0.8353], ["O", 0.0247, 0.883, 0.0383], ["Zr", 0.5501, 0.4376, 0.3904], ["O", 0.0997, 0.4946, 0.8382], ["O", 0.663, 0.9655, 0.6311], ["O", 0.5959, 0.5567, 0.2508], ["O", 0.1056, 0.4145, 0.0977], ["O", 0.0646, 0.6588, 0.0947], ["O", 0.4539, 0.0305, 0.7595], ["Zr", 0.3221, 0.0881, 0.1482], ["Sc", 0.9859, 0.5315, 0.2073], ["Zr", 0.721, 0.4478, 0.139], ["O", 0.4272, 0.2664, 0.8943], ["Sc", 0.7884, 0.3038, 0.5812], ["Sc", 0.1873, 0.5551, 0.9992], ["O", 0.8902, 0.891, 0.5679], ["Sc", 0.2767, 0.9, 0.6071], ["Sc", 0.125, 0.0517, 0.3522], ["Zr", 0.3818, 0.7759, 0.9067], ["O", 0.9565, 0.9697, 0.7788], ["O", 0.6564, 0.3318, 0.2775], ["O", 0.7248, 0.6753, 0.6685], ["Zr", 0.2725, 0.5814, 0.4492], ["N", 0.1303, 0.5076, 0.3412], ["O", 0.9422, 0.0776, 0.4272], ["O", 0.4539, 0.5522, 0.5428], ["O", 0.6845, 0.0787, 0.909], ["Sc", 0.4496, 0.6469, 0.1638], ["Sc", 0.8757, 0.1352, 0.8474], ["O", 0.7859, 0.8551, 0.1042], ["Zr", 0.9956, 0.5076, 0.4933], ["O", 0.0195, 0.1406, 0.2201], ["N", 0.2554, 0.1986, 0.2902], ["O", 0.3289, 0.3092, 0.6648], ["Zr", 0.021, 0.0669, 0.6119], ["Sc", 0.1524, 0.6441, 0.7153], ["O", 0.7319, 0.1773, 0.4489], ["Sc", 0.9854, 0.8003, 0.4333], ["Sc", 0.52, 0.088, 0.5815], ["Zr", 0.7669, 0.9923, 0.465], ["Zr", 0.3117, 0.1068, 0.8605], ["O", 0.8287, 0.5799, 0.8919], ["Sc", 0.0464, 0.2389, 0.0509], ["N", 0.818, 0.6065, 0.1419], ["O", 0.9234, 0.1008, 0.0173], ["Zr", 0.5603, 0.702, 0.5835], ["Sc", 0.8692, 0.2285, 0.312], ["Sc", 0.4631, 0.8541, 0.36], ["Sc", 0.9206, 0.4322, 0.8356], ["O", 0.3165, 0.5896, 0.8618], ["O", 0.7572, 0.812, 0.862], ["O", 0.5216, 0.8949, 0.9674], ["O", 0.6539, 0.4326, 0.5379], ["O", 0.5222, 0.7619, 0.7692], ["O", 0.0526, 0.8905, 0.2737], ["O", 0.576, 0.0038, 0.4069], ["O", 0.2263, 0.1936, 0.0216], ["O", 0.562, 0.4763, 0.7923], ["N", 0.2753, 0.9613, 0.9794], ["O", 0.3442, 0.068, 0.5238], ["O", 0.6021, 0.2354, 0.6886], ["O", 0.4387, 0.8389, 0.5444], ["O", 0.3625, 0.4186, 0.3717], ["Zr", 0.914, 0.9801, 0.1656], ["O", 0.5048, 0.0945, 0.1583], ["O", 0.7532, 0.0815, 0.2238], ["Zr", 0.2981, 0.2399, 0.4745], ["Zr", 0.8794, 0.7795, 0.7161], ["O", 0.3011, 0.719, 0.0664], ["O", 0.4962, 0.2514, 0.4618], ["O", 0.9348, 0.4104, 0.6567], ["O", 0.3682, 0.6929, 0.3236], ["O", 0.7873, 0.3045, 0.8527], ["O", 0.5268, 0.6342, 0.9884], ["O", 0.6248, 0.7454, 0.4238], ["O", 0.2846, 0.9428, 0.2554], ["O", 0.6069, 0.3822, 0.0129], ["O", 0.1224, 0.9408, 0.5086], ["Sc", 0.7312, 0.7265, 0.2626], ["Sc", 0.4445, 0.4659, 0.9411], ["O", 0.9208, 0.6368, 0.3696], ["O", 0.028, 0.2609, 0.8545], ["O", 0.8812, 0.3552, 0.1621], ["N", 0.1229, 0.218, 0.5531], ["Sc", 0.6587, 0.6335, 0.8478], ["O", 0.2201, 0.7273, 0.55], ["Sc", 0.6257, 0.955, 0.1038], ["Sc", 0.8968, 0.7228, 0.008], ["Zr", 0.144, 0.3441, 0.6961], ["Sc", 0.172, 0.8289, 0.1396], ["N", 0.1676, 0.4937, 0.5912], ["O", 0.1819, 0.0472, 0.7445], ["O", 0.8629, 0.1513, 0.657], ["O", 0.559, 0.8128, 0.2023], ["Sc", 0.5959, 0.1603, 0.3108], ["O", 0.8903, 0.3668, 0.4277], ["O", 0.9867, 0.6713, 0.6028], ["Zr", 0.6164, 0.9302, 0.8089], ["Sc", 0.1063, 0.9089, 0.8692], ["O", 0.3465, 0.4825, 0.1032]]}, "structure_after_r2scan": {"lattice_angstrom": [[11.097, -0.164, 0.229], [-0.164, 10.72, 0.038], [0.229, 0.038, 11.033]], "sites_fractional": [["Sc", 0.2392, 0.39, 0.2371], ["O", 0.8277, 0.8708, 0.3377], ["O", 0.241, 0.7989, 0.7736], ["Sc", 0.503, 0.3858, 0.6517], ["Zr", 0.6154, 0.2526, 0.8762], ["O", 0.003, 0.7391, 0.8334], ["O", 0.0199, 0.8853, 0.0328], ["Zr", 0.5531, 0.4419, 0.3886], ["O", 0.0973, 0.5002, 0.8433], ["O", 0.6637, 0.9616, 0.6301], ["O", 0.5945, 0.56, 0.2419], ["O", 0.1111, 0.411, 0.1079], ["O", 0.0642, 0.6577, 0.0883], ["O", 0.4528, 0.0223, 0.7553], ["Zr", 0.328, 0.0974, 0.1412], ["Sc", 0.988, 0.5336, 0.2146], ["Zr", 0.7268, 0.4547, 0.1289], ["O", 0.4299, 0.2519, 0.9044], ["Sc", 0.785, 0.3079, 0.5811], ["Sc", 0.1896, 0.5505, 0.0028], ["O", 0.8901, 0.8957, 0.5638], ["Sc", 0.2729, 0.9, 0.6028], ["Sc", 0.1225, 0.054, 0.3389], ["Zr", 0.3749, 0.7729, 0.9032], ["O", 0.9563, 0.9718, 0.773], ["O", 0.6624, 0.3378, 0.276], ["O", 0.7247, 0.673, 0.6707], ["Zr", 0.2758, 0.5821, 0.4527], ["N", 0.1381, 0.509, 0.3469], ["O", 0.944, 0.0851, 0.4247], ["O", 0.4514, 0.5484, 0.5502], ["O", 0.6815, 0.0757, 0.9086], ["Sc", 0.4495, 0.6506, 0.162], ["Sc", 0.8746, 0.1345, 0.8474], ["O", 0.782, 0.8572, 0.1021], ["Zr", 0.0, 0.5084, 0.4974], ["O", 0.0182, 0.147, 0.214], ["N", 0.2625, 0.1978, 0.2907], ["O", 0.3321, 0.3016, 0.6722], ["Zr", 0.0197, 0.0716, 0.6056], ["Sc", 0.1361, 0.6481, 0.7117], ["O", 0.7328, 0.1811, 0.4492], ["Sc", 0.9869, 0.8048, 0.4297], ["Sc", 0.5245, 0.0852, 0.5802], ["Zr", 0.7704, 0.9955, 0.4644], ["Zr", 0.312, 0.1017, 0.8539], ["O", 0.8106, 0.5624, 0.9214], ["Sc", 0.0481, 0.2397, 0.0464], ["N", 0.826, 0.6138, 0.1575], ["O", 0.9194, 0.1029, 0.0154], ["Zr", 0.562, 0.6969, 0.5907], ["Sc", 0.8697, 0.2356, 0.3086], ["Sc", 0.4773, 0.8466, 0.3713], ["Sc", 0.9195, 0.4358, 0.8362], ["O", 0.3264, 0.5782, 0.8729], ["O", 0.7504, 0.8107, 0.8606], ["O", 0.515, 0.8927, 0.968], ["O", 0.6528, 0.4399, 0.5339], ["O", 0.5219, 0.7541, 0.7732], ["O", 0.0467, 0.8922, 0.2655], ["O", 0.582, 0.0033, 0.4112], ["O", 0.2209, 0.1867, 0.017], ["O", 0.5655, 0.4629, 0.7978], ["N", 0.2703, 0.9509, 0.9683], ["O", 0.3521, 0.0625, 0.5202], ["O", 0.6062, 0.2343, 0.6871], ["O", 0.4397, 0.831, 0.5532], ["O", 0.3656, 0.4177, 0.3755], ["Zr", 0.911, 0.9815, 0.164], ["O", 0.5091, 0.0938, 0.1619], ["O", 0.7568, 0.086, 0.2267], ["Zr", 0.3044, 0.2354, 0.4736], ["Zr", 0.8737, 0.7859, 0.7134], ["O", 0.3008, 0.7175, 0.0687], ["O", 0.5001, 0.2536, 0.4635], ["O", 0.9187, 0.4232, 0.6595], ["O", 0.3735, 0.6943, 0.3263], ["O", 0.79, 0.3023, 0.8596], ["O", 0.5317, 0.6282, 0.992], ["O", 0.6213, 0.739, 0.4245], ["O", 0.2685, 0.952, 0.2355], ["O", 0.6033, 0.3745, 0.0186], ["O", 0.1225, 0.9484, 0.4992], ["Sc", 0.7226, 0.7339, 0.2575], ["Sc", 0.4452, 0.4567, 0.9521], ["O", 0.9379, 0.636, 0.3746], ["O", 0.0274, 0.2632, 0.849], ["O", 0.8819, 0.3629, 0.1584], ["N", 0.1284, 0.2265, 0.5554], ["Sc", 0.6572, 0.6278, 0.8523], ["O", 0.2125, 0.7328, 0.5417], ["Sc", 0.6248, 0.9586, 0.0931], ["Sc", 0.8958, 0.7212, 0.0116], ["Zr", 0.1531, 0.3427, 0.7013], ["Sc", 0.1689, 0.8343, 0.126], ["N", 0.1663, 0.4961, 0.5977], ["O", 0.1833, 0.0427, 0.7385], ["O", 0.8645, 0.1567, 0.6558], ["O", 0.5601, 0.8171, 0.2028], ["Sc", 0.6018, 0.1604, 0.3081], ["O", 0.8952, 0.3698, 0.428], ["O", 0.9848, 0.6767, 0.6043], ["Zr", 0.6122, 0.9277, 0.8078], ["Sc", 0.1008, 0.9071, 0.8633], ["O", 0.3486, 0.4809, 0.1106]]}, "run_times": ["r²SCAN and HSE06 on the channel's crystal in our DFT code (4 atoms): 11 s on 16 vCPUs (Intel Xeon).", "melt, quench and vibrations of the glass with PET-MAD, 6 runs (105 atoms): 2,000 to 2,181 s each on 4 vCPUs (AMD EPYC).", "r²SCAN relaxation of the glass in our DFT code, 6 runs (105 atoms): 146 to 685 s each on 16 vCPUs (AMD EPYC, Intel Xeon).", "levels of the glass in our DFT code, once with HSE06 and twice with dielectric-dependent PBE0, 6 runs (105 atoms): 254 to 1,085 s each on 16 vCPUs (AMD EPYC, Intel Xeon).", "melt and quench of the insulator on the channel with PET-MAD, 10 runs (289 atoms): 941 to 1,762 s each on 16 vCPUs (AMD EPYC, Intel Xeon).", "r²SCAN relaxation of the stack in our DFT code, 10 runs (379 atoms): 388 to 1,444 s each on 16 vCPUs (AMD EPYC, Intel Xeon)."]}